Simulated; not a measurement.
{"formula": "YZnSn2", "space_group": "P4/nmm", "property": "vacancy", "of": {"defect": "Y vacancy", "charge": 0}, "method": {"name": "r²SCAN supercell, relaxed in a fixed cell", "program": "dft", "known_error": "In 25 pure metals the vacancy's energy was 0.3 eV from the measured one on average and up to 1.1 eV off; no alloy or metallic compound was checked, and of magnetic compounds only two oxides, whose O vacancies were 0.3 and 0.9 eV too high."}, "notes": ["The values leave out spin–orbit coupling.", "The remaining notes are on the crystal's structure and ground state.", "r²SCAN puts grey tin, the reference for Sn, about 0.1 eV per atom too far below white tin, the metal (against the real difference in Mehl et al., arXiv:2010.07168). So a metal's formation energy can be about 0.1 eV too high for each Sn atom, as our fit to measured intermetallics also finds, with a wide scatter. That changes its energy above the hull only where elemental Sn is a competing phase."], "structure": {"origin_choice": 2, "cell": {"a": 4.334, "c": 9.9}, "sites": [["Y", "2c", 0.25, 0.25, 0.2497], ["Zn", "2a", 0.75, 0.25, 0], ["Sn", "2b", 0.75, 0.25, 0.5], ["Sn", "2c", 0.25, 0.25, 0.8224]], "relaxed_in": "r²SCAN", "starting_structure": "a calculated one from the Materials Project"}, "values": {"formation_energy_with_its_atom_put_in_its_element_eV": null, "element_as": null, "change_of_net_moment_muB": null}, "ground_state": {"method": "r²SCAN", "program": "dft", "energy_above_hull_meV_per_atom": 32, "magnetic_order": "none"}, "notes_on_the_results": {"notes": ["Its energy isn't settled. Of the 30 atoms over 5.4 Å away, it moves 1 by more than the 0.5 Å that is allowed. The largest such move is Sn's 0.53 Å, so the supercell may be too small for it, or the crystal unstable. In a supercell of 48 atoms that repeats every 9.7 Å, the calculation gave 3.02 eV for the vacancy, against hcp Y (space group P6_3/mmc, ferromagnetic in r²SCAN, unlike the real metal; the moments lower that metal by about 40 meV per Y atom). The vacancy is set against the supercell relaxed without it, which lies 0.02 eV above the undistorted crystal. A lone vacancy's energy in this crystal may be very different, so nothing here counts as a value. A learned potential (PET-OMat) gave DFT its first guess."]}, "run_times": {"this_property": ["The learned potential PET-OMat, relaxations of a supercell with a vacancy (47 atoms, 1 defect position): 39 s on 16 vCPUs (AMD EPYC).", "r²SCAN relaxation in a fixed cell, 4 runs (18 k-points): from 64 s (48 atoms, 6 steps) to 1.7 min (47 atoms, 10 steps) on 16 vCPUs (AMD EPYC), summing to 5.5 min.", "r²SCAN single point, 4 runs: from 34 s (8 atoms, 864 k-points) to 3.6 min (47 atoms, 144 k-points) on 16 vCPUs (AMD EPYC), summing to 8.2 min.", "r²SCAN single point (8 atoms, 108 k-points): 11 s on 4 vCPUs (AMD EPYC).", "Together these used 3.8 vCPU-hours.", "Its runs, timed or not, include those on the perfect crystal, but not any shared ones behind its element's energy."]}}